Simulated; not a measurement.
{"what": "the Si 2p and O 1s XPS lines at a defect", "defect": "a vacancy of N", "place": "2.6 Å into the amorphous Si₂N₂O from interface 2, Si(001) under Si₂N₂O", "stack": "Si₂N₂O on Si(001)", "series": ["XPS lines: the N vacancy in a stack of Si₂N₂O on Si(001), by its depth at interface 2, Si(001) under Si₂N₂O"], "model": "The clean cell has 244 atoms and is 11.5 × 11.5 Å in the plane. It repeats 18 Å of Si and 10 Å of amorphous Si₂N₂O, with no vacuum. In the plane the Si has r²SCAN's lattice constant (a = 5.444 Å). The film is one small, fully bonded network of about 2.9 g/cm³, which stands in for the glass. The channel's atoms with one, two and three bonds to O or N number 2, 6 and 1 at interface 1, and 2, 6 and 1 at interface 2. The cell is one of 48 networks that were annealed by switching bonds under a model of springs, with eight H atoms on chosen sorts of site. The learned potential PET-MAD relaxed the lowest, and r²SCAN chose among eight for a low energy, a clean gap, a small field in the channel and a usual density. The first choice broke bonds as it aged, and this is a later one. The cell was aged until 47 anneals and pushes with PET-MAD proposed nothing that r²SCAN put 0.01 eV lower. r²SCAN then relaxed its atoms and its period. A real interface has many local structures, and this is only one.", "method": "XPS binding energies by ΔSCF in VASP 6.6.1, with plane waves to 420 eV and PAW potentials, in the screened hybrid HSE06, the meta-GGA r²SCAN and the GGA PBEsol, each self-consistent. A binding energy is the total energy with one core electron taken from one atom, less the ground state's, with the atoms held. The valence electrons relax about the hole. The hole is spherical and has no spin, and the other core electrons are frozen, so there are no multiplets, spin–orbit splittings, satellites or widths. The structures were relaxed beforehand in our DFT code's HSE06. The runs have the one k-point (¼, ¼, ¼). The electron leaves the cell, and the hole's periodic images are removed by this study's own solution of Komsa and Pasquarello's model, with the layers' calculated optical permittivities. That leaves a lone hole at its nearest interface, with the thick layer on each side going on for ever, and with any layer of under 8.5 Å between them as it is. No layer has free carriers. The defect has the lowest form that a search found near its site, from starts that were built by rule or proposed by learned potentials. It's named as it was built, and its bonds show what it became. Only a few of the added and near atoms have a hole. Most near ones were picked for a bond to an added atom or for the largest change of their potential in our DFT code, so they aren't typical. Each charge has the spin that a search for lower electronic states found in our DFT code, and keeps it with the hole. Of the charges that stayed at the defect, those given are up to three that HSE06 has lowest as the Fermi level crosses the gap of Si, with the one at its top, and the neutral one of a bare O vacancy. None under −4 was tried, and those over +4 only for some impurities and added protons. The defect's own images are removed by that model too, with static permittivities, and its cell is lined up with the clean stack at the far atoms. The PAW files are H, N, O and Si_GW. VASP's warning from BRMIX comes once, as a charged cell's run starts from neutral atoms' densities, and is harmless there. Where mixing didn't settle, a run went on by direct minimisation, and any error from FEXCP is that first try's.", "known_errors": "Against measurements, this study's HSE06 values (r²SCAN's at metals) were off on average by 0.32 eV (28.4%) in 55 shifts of atoms at interfaces or defects (with the right sign in 50 of the 51 of 0.3 eV or more), 0.33 eV (12.1%) in 16 shifts between layers (with the right sign in 16 of the 16 of 0.3 eV or more) and 0.42 eV (42% of a typical shift of 1 eV) in 38 lines counted from another element's or from a metal's Fermi level. Our marks are 25% with nine right signs in ten for each of the first two groups, and 0.5 eV for the third. By those, the first misses. Without GeO₂'s values, whose miss led us to change Ge's PAW file, the first group was 0.29 eV (26.6%) off, and the first misses. 49 more measured values have no calculated one. A measured peak's assignment to a bonding is itself often inferred, and some were measured on another shell, as Ga's and Ge's 3d. Of the shifts in the first two groups, Si's 36 were 0.20 eV (10.8%) off; O's 12 were 0.50 eV (32.1%) off. As a test of the frozen core, HSE06's shifts between gas molecules were set against all-electron ΔSCF in PySCF: Si 2p was, on average over 5 shifts, 0.26 eV (12%) too large; O 1s was, on average over 15 shifts, 0.02 eV (1%) off. In r²SCAN, a cell of twice the area moved six shifts in three clean stacks by up to 0.04 eV (4% of a shift of 1 eV), and a 4 × 4 mesh of k-points by up to 0.01. A shift between two layers includes this model's interface dipole. Its error can only be judged from the band offsets, which have the functional's own error too. Over this study's defects the size checks average 0.02, 0.03 and 0.07 eV at charges 0, ±1 and ±2 (about 9, 3 and 6% of the initial-state changes), though far-reaching forms have none. At ±3 and ±4, where few have one, the correction for the defect's images averages 0.4 eV (25%). No higher charge has one, so those are the least sure. ", "notes": ["With the defect in charge +1, a neighbouring O has moved into the vacant site; O232 lies 2.4 Å from its own site in the clean stack; O232 has moved onto the site of N162.", "With the defect in charge 0, a neighbouring O has moved into the vacant site; O232 lies 2.4 Å from its own site in the clean stack; O232 has moved onto the site of N162.", "An unpaired electron splits the lines of the atoms that it lies on, and the values are of the mean.", "No value is given where it wasn't run, as r²SCAN's hole had drawn electrons into an empty level. That is so in HSE06 for Si192 in charge 0.", "No value is given where the hole pulls an empty level under the filled ones, and draws electrons into it, which sudden photoemission need not do. That is so in r²SCAN and PBEsol for Si192 in charge 0."], "conventions": "A shift is positive where the binding energy is higher, and counts from a layer's mean line in the clean stack: Si 2p from that of the Si and O 1s from that of the amorphous Si₂N₂O. A mean line is that of the layer's regular inner atoms, with their mean initial state and the mean screening of up to three of them. A shift's initial-state part is that of the core's Kohn–Sham level in the ground state, and its final-state part is the rest, which comes from how the hole is screened. Each binding energy is calculated as a difference from the same line in a gas, and put on an absolute scale by the measured Si 2p at 107.3 eV in SiH₄ (as given in Ozaki, arXiv:1607.05544, 2016) and O 1s at 539.9 eV in H₂O (as given in Huang, J. Chem. Theory Comput., 20, 7990, 2024). A shift uses no measured value. The valence edge of Si is its bulk's, at the layer's middle in the clean stack, in each functional's own bands, and a crystal's includes spin–orbit coupling. Its distance from this cell's last filled level is our DFT code's, with r²SCAN's for PBEsol. A measurement from the Fermi level is higher by that level's height over the edge. An IAO charge is an atom's charge in our DFT code's intrinsic atomic orbitals, in HSE06, without the hole. Atoms keep their numbers in the clean stack. A depth counts from the plane that divides two layers, which an interface's own atoms can lie on either side of. Both interfaces are Si(001) under Si₂N₂O. Added atoms follow the last. A change is an atom's binding energy with the defect, less its own in the clean stack. Places in Å count from the defect's centre, with z across the layers. A size check is what a cell of twice the area, relaxed again, would add to a line's initial-state part, going by the potential at that atom in our DFT code's HSE06. The values don't include it.", "mean_lines_of_the_clean_stack": [{"line": "Si 2p", "layer": "Si", "inner_atoms": 81, "of_which_a_hole_counts_in_the_mean": 1, "shift_eV": "the zero", "Si 2p binding energy from the valence edge of Si, eV": {"HSE06": 99.16, "r²SCAN": 99.3, "PBEsol": 99.62}, "standard_deviation_of_their_initial_state_shifts_in_PBEsol_eV": 0.12, "slope_of_the_layer's_initial_state_shifts_along_z_in_PBEsol_eV_per_nm": -0.03, "part of the line that is screening by the other layers, in the continuum model, eV": 0.02}, {"line": "Si 2p", "layer": "amorphous Si₂N₂O", "inner_atoms": 18, "of_which_a_hole_counts_in_the_mean": 3, "shift_eV": {"HSE06": 2.82, "r²SCAN": 2.94, "PBEsol": 2.61}, "Si 2p binding energy from the valence edge of Si, eV": {"HSE06": 101.98, "r²SCAN": 102.24, "PBEsol": 102.23}, "standard_deviation_of_their_initial_state_shifts_in_PBEsol_eV": 0.3, "slope_of_the_layer's_initial_state_shifts_along_z_in_PBEsol_eV_per_nm": 0.22, "part of the line that is screening by the other layers, in the continuum model, eV": -0.16}, {"line": "O 1s", "layer": "amorphous Si₂N₂O", "inner_atoms": 5, "of_which_a_hole_counts_in_the_mean": 3, "shift_eV": "the zero", "O 1s binding energy from the valence edge of Si, eV": {"HSE06": 531.49, "r²SCAN": 531.83, "PBEsol": 531.99}, "standard_deviation_of_their_initial_state_shifts_in_PBEsol_eV": 0.11, "slope_of_the_layer's_initial_state_shifts_along_z_in_PBEsol_eV_per_nm": 0.22, "part of the line that is screening by the other layers, in the continuum model, eV": -0.15}], "the_same_atoms_in_the_clean_stack": [{"atom": "Si192", "place": "2.2 Å into the amorphous Si₂N₂O from interface 2", "bonds_angstrom": {"N152": 1.679, "N160": 1.724, "N144": 1.733, "N162": 1.767}, "iao_charge": 1.48, "Si 2p shift, eV": {"HSE06": 2.45, "r²SCAN": 2.55, "PBEsol": 2.25}, "parts_of_PBEsol's_shift_eV": {"initial_state": 0.99, "final_state": 1.26}}, {"atom": "O232", "place": "2.3 Å into the amorphous Si₂N₂O from interface 2", "bonds_angstrom": {"Si198": 1.633, "Si175": 1.67}, "bond_angles_degrees": [116], "O 1s shift, eV": {"HSE06": -0.09, "r²SCAN": -0.1, "PBEsol": -0.09}, "parts_of_PBEsol's_shift_eV": {"initial_state": 0.14, "final_state": -0.23}}, {"atom": "Si175", "place": "3.4 Å into the amorphous Si₂N₂O from interface 2", "bonds_angstrom": {"H176": 1.433, "O232": 1.67, "N151": 1.706, "N160": 1.752}, "iao_charge": 1.38, "Si 2p shift, eV": {"HSE06": 2.41, "r²SCAN": 2.51, "PBEsol": 2.21}, "parts_of_PBEsol's_shift_eV": {"initial_state": 0.65, "final_state": 1.56}}], "with_the_defect": [{"charge": "+1", "net_spin_moment_mu_B": 0, "Fermi levels at which our DFT code's HSE06 has it lowest of the charges that stayed at the defect, in eV over the valence edge of Si where that layer comes nearest, in a gap of 1.13 eV": [0.0], "place": "2.7 Å into the amorphous Si₂N₂O from interface 2", "new_bonds_angstrom": {"Si192–O232": 1.87, "Si212–O232": 1.79}, "broken_bonds_angstrom": {"Si198–O232": 3.43}, "atoms_with_a_hole": [{"atom": "Si192", "which": "1.9 Å from the defect's centre", "place": "2.1 Å into the amorphous Si₂N₂O from interface 2", "bonds_angstrom": {"N152": 1.671, "N144": 1.681, "N160": 1.736, "O232": 1.872}, "iao_charge": 1.53, "Si 2p shift, eV": {"HSE06": 3.76, "r²SCAN": 3.8, "PBEsol": 3.4}, "parts_of_PBEsol's_shift_eV": {"initial_state": 2.26, "final_state": 1.14}, "change_eV": {"HSE06": 1.31, "r²SCAN": 1.25, "PBEsol": 1.14}, "parts_of_PBEsol's_change_eV": {"initial_state": 1.27, "final_state": -0.13}, "size_check_eV": 0.01}, {"atom": "O232", "which": "0.7 Å from the defect's centre", "place": "3.2 Å into the amorphous Si₂N₂O from interface 2", "bonds_angstrom": {"Si175": 1.773, "Si212": 1.793, "Si192": 1.872}, "bond_angles_degrees": [84, 124, 136], "iao_charge": -0.84, "O 1s shift, eV": {"HSE06": 2.0, "r²SCAN": 1.96, "PBEsol": 1.85}, "parts_of_PBEsol's_shift_eV": {"initial_state": 2.42, "final_state": -0.57}, "change_eV": {"HSE06": 2.08, "r²SCAN": 2.05, "PBEsol": 1.95}, "parts_of_PBEsol's_change_eV": {"initial_state": 2.28, "final_state": -0.33}, "size_check_eV": 0.0}, {"atom": "Si175", "which": "2.3 Å from the defect's centre", "place": "3.7 Å into the amorphous Si₂N₂O from interface 2", "bonds_angstrom": {"H176": 1.477, "N151": 1.64, "N160": 1.705, "O232": 1.773}, "iao_charge": 1.37, "Si 2p shift, eV": {"HSE06": 3.43, "r²SCAN": 3.47, "PBEsol": 3.11}, "parts_of_PBEsol's_shift_eV": {"initial_state": 1.79, "final_state": 1.32}, "change_eV": {"HSE06": 1.03, "r²SCAN": 0.96, "PBEsol": 0.9}, "parts_of_PBEsol's_change_eV": {"initial_state": 1.15, "final_state": -0.25}, "size_check_eV": -0.02}], "near_atoms_angstrom": {"O232": [-0.25, 0.35, -0.51], "Si212": [0.53, -0.82, -1.62], "Si192": [-1.78, 0.34, 0.57], "Si175": [-0.83, 1.94, -1.01], "N143": [0.26, -2.39, -0.95], "N144": [-1.33, 1.02, 2.04], "N152": [-2.45, -1.18, 0.5], "H176": [-0.17, 2.86, -0.07], "N160": [-2.41, 1.5, -0.56], "N125": [2.15, -0.37, -1.95], "N153": [-0.07, -0.23, -3.11], "O225": [1.28, 1.22, 2.6], "O234": [3.16, 0.37, 0.35], "Si198": [0.0, 2.22, 2.36], "Si209": [-1.34, -3.09, -0.74], "Si204": [3.28, -0.81, -0.77], "N151": [-0.6, 2.32, -2.59]}, "PBEsol's initial-state changes of the near atoms' lines, with no hole, eV": {"O232 1s": 2.28, "Si212 2p": 1.18, "Si192 2p": 1.27, "Si175 2p": 1.15, "N143 1s": 0.99, "N144 1s": 0.75, "N152 1s": 0.71, "N160 1s": 0.61, "N125 1s": 0.62, "N153 1s": 0.41, "O225 1s": 0.01, "O234 1s": 0.29, "Si198 2p": -0.24, "Si209 2p": 0.5, "Si204 2p": 0.41, "N151 1s": 0.61}}, {"charge": "0", "net_spin_moment_mu_B": 1, "hirshfeld_spins_in_dft's_HSE06": {"Si192": 0.53}, "place": "2.7 Å into the amorphous Si₂N₂O from interface 2", "new_bonds_angstrom": {"Si212–O232": 1.65}, "broken_bonds_angstrom": {"Si198–O232": 2.88}, "atoms_with_a_hole": [{"atom": "Si192", "which": "2.9 Å from the defect's centre", "place": "1.8 Å into the amorphous Si₂N₂O from interface 2", "bonds_angstrom": {"N144": 1.727, "N160": 1.744, "N152": 1.751}, "bond_angles_degrees": [108, 109, 111], "iao_charge": 1.08, "size_check_eV": -0.01}, {"atom": "O232", "which": "0.7 Å from the defect's centre", "place": "3.3 Å into the amorphous Si₂N₂O from interface 2", "bonds_angstrom": {"Si212": 1.654, "Si175": 1.66}, "bond_angles_degrees": [131], "iao_charge": -0.9, "O 1s shift, eV": {"HSE06": 0.03, "r²SCAN": 0.03, "PBEsol": 0.03}, "parts_of_PBEsol's_shift_eV": {"initial_state": 0.41, "final_state": -0.38}, "change_eV": {"HSE06": 0.12, "r²SCAN": 0.12, "PBEsol": 0.13}, "parts_of_PBEsol's_change_eV": {"initial_state": 0.28, "final_state": -0.15}, "size_check_eV": -0.01}, {"atom": "Si175", "which": "2.1 Å from the defect's centre", "place": "3.5 Å into the amorphous Si₂N₂O from interface 2", "bonds_angstrom": {"H176": 1.47, "O232": 1.66, "N151": 1.698, "N160": 1.712}, "iao_charge": 1.37, "Si 2p shift, eV": {"HSE06": 2.44, "r²SCAN": 2.55, "PBEsol": 2.24}, "parts_of_PBEsol's_shift_eV": {"initial_state": 0.7, "final_state": 1.54}, "change_eV": {"HSE06": 0.03, "r²SCAN": 0.03, "PBEsol": 0.03}, "parts_of_PBEsol's_change_eV": {"initial_state": 0.06, "final_state": -0.03}, "size_check_eV": -0.03}], "near_atoms_angstrom": {"O232": [0.01, 0.29, -0.61], "Si212": [0.59, -0.85, -1.65], "Si175": [-0.77, 1.73, -0.88], "Si198": [0.06, 0.09, 2.27], "N143": [0.31, -2.44, -1.0], "N144": [-1.45, 1.0, 2.08], "H176": [-0.16, 2.72, 0.02], "N152": [-2.48, -1.12, 0.52], "Si192": [-2.64, 0.58], "N160": [-2.43, 1.5, -0.56], "N125": [2.23, -0.49, -2.05], "O225": [1.18, 1.26, 2.62], "N153": [-0.02, -0.29, -3.16], "O234": [3.16, 0.36, 0.27], "N151": [-0.62, 2.23, -2.5], "Si209": [-1.3, -3.09, -0.77], "Si204": [3.31, -0.84, -0.82]}, "PBEsol's initial-state changes of the near atoms' lines, with no hole, eV": {"O232 1s": 0.28, "Si212 2p": 0.14, "Si175 2p": 0.06, "Si198 2p": -0.54, "N143 1s": 0.38, "N144 1s": 0.12, "N152 1s": -0.13, "Si192 2p": -0.25, "N160 1s": -0.12, "N125 1s": -0.09, "O225 1s": -0.23, "N153 1s": -0.26, "O234 1s": -0.01, "N151 1s": -0.07, "Si209 2p": 0.05, "Si204 2p": 0.0}}], "agreement_of_the_functionals_on_the_changes": {"margin": 0.1, "all methods": {"on_each_atom's_sign": {"agree": 4, "disagree": 0, "too_close_to_tell": 1}, "on_each_pair's_order": {"agree": 9, "disagree": 0, "too_close_to_tell": 1}}, "r²SCAN against HSE06": {"on_each_atom's_sign": {"agree": 4, "disagree": 0, "too_close_to_tell": 1}, "on_each_pair's_order": {"agree": 9, "disagree": 0, "too_close_to_tell": 1}, "mean_difference": -0.032, "mean_absolute_difference_as_percent_of_the_mean_size": 3.5, "mean_absolute_difference_in_changes_between_atoms_as_percent_of_their_mean_size": 3.8}, "PBEsol against HSE06": {"on_each_atom's_sign": {"agree": 4, "disagree": 0, "too_close_to_tell": 1}, "on_each_pair's_order": {"agree": 9, "disagree": 0, "too_close_to_tell": 1}, "mean_difference": -0.084, "mean_absolute_difference_as_percent_of_the_mean_size": 9.6, "mean_absolute_difference_in_changes_between_atoms_as_percent_of_their_mean_size": 9.3}}, "median minutes for one hole on 32 CPUs, with each functional starting from the last one's orbitals": {"PBEsol": 3.1, "r²SCAN": 4.4, "HSE06": 18.0}, "run_times": ["single points of the ground state in VASP, in PBEsol, then r²SCAN, then HSE06, 3 runs (243 to 244 atoms): 2,031 to 4,049 s each on 32 vCPUs (AMD EPYC).", "single points with a core hole in VASP, in PBEsol, then r²SCAN, then HSE06, 15 runs (243 to 244 atoms): 962 to 3,067 s each on 32 vCPUs (AMD EPYC, Intel Xeon).", "single points with a core hole in VASP, in PBEsol, then r²SCAN (243 atoms): 920 s on 32 vCPUs (AMD EPYC)."]}